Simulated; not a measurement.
{"material": "amorphous Zr₈₃Hf₁₇ oxide", "nominal_atomic_percent": {"Hf": 5.67, "O": 66.67, "Zr": 27.67}, "how_its_cells_were_made": "The learned potential PET-MAD-S 1.6 cooled 6 melts of about 101 atoms (starting temperature 3600 to 4400 K) at 80 to 290 K/ps, with its pressure corrected to DFT's, to 45% of their starting temperature, and then to 300 K in a few ps. VASP, in r²SCAN+rVV10 without spin, then relaxed each glass's atoms and volume at 0 K. Springs kept the hot anions from pairing. So fast a quench leaves more disorder than a real glass has, and the composition may really crystallise or unmix.", "cell": "Number 4 of 6. One cell's values scatter about the glass's.", "atoms_in_the_cell": {"Hf": 6, "O": 68, "Zr": 28}, "structure": {"method": "A learned potential's quench, last relaxed in r²SCAN+rVV10 by our DFT code.", "cubic_cell_side_angstrom": 10.745, "positions_angstrom": {"Hf": [[3.61, 10.22, 7.87], [3.81, 10.15, 0.73], [9.11, 2.49, 6.3], [10.6, 1.25, 3.55], [0.69, 10.58, 6.52], [5.37, 7.93, 2.88]], "O": [[2.68, 9.81, 6.14], [1.17, 3.61, 8.16], [3.57, 8.45, 9.05], [9.04, 8.11, 4.07], [7.68, 10.32, 9.66], [5.55, 5.24, 0.26], [9.52, 0.58, 5.23], [10.51, 0.26, 10.15], [10.39, 1.21, 7.7], [10.55, 2.78, 10.11], [7.85, 6.79, 0.11], [8.29, 8.71, 7.64], [0.89, 9.86, 3.22], [7.37, 6.7, 5.69], [3.77, 5.17, 9.12], [4.92, 8.35, 0.77], [6.24, 3.39, 3.31], [10.44, 8.25, 9.96], [9.34, 5.37, 2.62], [2.14, 4.62, 5.52], [0.67, 1.43, 1.7], [10.72, 7.68, 1.94], [8.92, 6.21, 8.34], [2.47, 6.89, 0.01], [7.13, 8.87, 2.61], [4.97, 7.76, 4.82], [3.92, 3.29, 6.95], [0.25, 2.83, 5.2], [0.11, 5.22, 0.2], [0.82, 3.94, 2.29], [3.31, 3.18, 3.5], [2.28, 1.27, 7.31], [10.61, 6.34, 5.38], [6.09, 6.92, 8.83], [3.88, 6.49, 2.63], [9.42, 2.82, 3.15], [9.34, 10.72, 2.53], [3.64, 6.52, 6.68], [8.37, 1.76, 0.6], [4.75, 2.84, 1.35], [5.28, 9.0, 7.38], [2.54, 2.65, 10.37], [1.53, 0.88, 4.8], [5.59, 0.4, 0.97], [5.18, 0.8, 7.74], [6.65, 6.19, 2.74], [6.96, 10.1, 5.66], [6.09, 3.29, 9.22], [1.4, 9.88, 8.33], [3.11, 4.61, 1.14], [7.08, 2.7, 5.68], [6.33, 4.83, 7.06], [9.0, 3.47, 8.08], [1.9, 9.37, 0.52], [7.75, 1.38, 7.67], [8.78, 9.07, 0.83], [8.5, 4.32, 10.49], [1.07, 6.28, 8.31], [4.38, 9.67, 2.89], [6.96, 0.65, 3.15], [4.96, 5.13, 4.61], [3.29, 0.34, 9.74], [1.37, 6.05, 3.49], [10.61, 8.84, 6.01], [3.19, 0.81, 2.13], [8.94, 4.38, 5.43], [2.4, 8.13, 4.37], [4.16, 1.1, 4.74]], "Zr": [[9.14, 7.23, 6.42], [1.54, 8.06, 9.34], [4.35, 3.6, 10.27], [5.85, 2.7, 7.28], [1.38, 1.46, 9.16], [8.14, 10.0, 4.18], [5.03, 4.73, 2.37], [10.4, 4.69, 9.05], [7.2, 5.15, 9.29], [6.87, 10.27, 7.6], [7.53, 0.0, 1.2], [8.48, 7.15, 2.06], [2.7, 2.54, 5.44], [2.87, 10.13, 4.13], [5.17, 1.53, 2.97], [9.68, 3.49, 1.23], [2.52, 4.98, 7.54], [9.01, 1.5, 9.4], [8.51, 8.26, 9.67], [4.49, 6.94, 10.16], [0.05, 9.8, 1.12], [6.93, 4.63, 4.92], [0.41, 7.91, 4.0], [1.5, 5.89, 1.45], [2.37, 2.67, 1.72], [5.58, 7.1, 6.68], [3.23, 6.27, 4.63], [10.61, 4.59, 4.19]]}}, "density": {"method": "The volume that VASP's r²SCAN+rVV10 gave after the learned potential's quench.", "known_error": "It was 4% from the measured density (root mean square) in 45 oxide glasses and dense films.", "g_per_cm3": 6.31}, "thermal_conductivity": {"method": "Calculated by the harmonic theory of Allen and Feldman, in r²SCAN+rVV10 without spin, by our plane-wave PAW DFT code. That relaxed the cell's atoms again at its volume, to 0.003 eV/Å, and found its force constants by perturbation theory, at 500 eV and Γ. They were interpolated to 4×4×4 wavevectors, with the long-ranged forces of the Born charges. A mode's diffusivity sums its couplings to the others by the heat flux, and we gave that sum's delta function a Gaussian's standard deviation of 1.1 meV, which is four spacings of the lower half of the modes. The modes have Bose–Einstein statistics, and the structure is frozen at every temperature. Anharmonicity, the long free paths of sound waves, any electrons' heat and a film's interfaces are left out.", "known_error": "It usually reads low, and it failed its check on films. For about 55 bulk oxide glasses at room temperature, it gave a median 0.8 of the measured value, and 0.65 to 1.1 for eight in ten. About a quarter of those were measured as diffusivities, which we multiplied by our own heat capacities. For 19 oxide and nitride films the median was 0.8 too, but that range was 0.5 to 1.6, and it predicted the changes between one laboratory's films no better than assuming none. In–Zn and In–Ga–Zn oxides read 0.45 to 0.75, and no oxide of Hf or Zr could be checked. Other temperatures are nearly unchecked, and the cold values can be much lower still, as Si₃N₄'s was at 100 K.", "at_300_k_w_per_m_k": 1.01, "along_x_y_and_z_at_300_k_w_per_m_k": [1.01, 1.02, 1.0], "by_temperature_w_per_m_k": {"100 K": 0.469, "150 K": 0.676, "200 K": 0.828, "250 K": 0.934, "300 K": 1.01, "400 K": 1.1, "500 K": 1.15, "600 K": 1.18}}, "dielectric_response": {"method": "Perturbation theory in r²SCAN+rVV10 by our DFT code, on a shifted 2×2×2 mesh, with the ions' part from the harmonic modes at Γ. One soft mode can dominate that part in a cell.", "known_error": "These weren't themselves checked against measurements. In 356 oxide cells both constants were a median 2% above those of a method in VASP, whose static constant erred by about 25% against measured oxides. That one was 1.6 to 1.8 times too high for five of nine films with much La or Zr, and only 0.4 to 0.6 of the four highest measured constants, those of Nb₂O₅, SrTa₂O₆, LaLuO₃ and a bismuth borate.", "electronic_dielectric_constant": 4.78, "static_dielectric_constant": 26.6, "mean_born_charges_e": {"Hf": 5.13, "O": -2.6, "Zr": 5.21}}, "notes_on_the_results": {"remarks": ["3 of the 6 melts showed Bragg peaks at first, and ended amorphous only when cooled again, faster."]}, "run_times": ["r²SCAN+rVV10 relaxation, perturbation theory with a field and Allen–Feldman sums in our DFT code (102 atoms): 640 s on 16 vCPUs (AMD EPYC)."]}